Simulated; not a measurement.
{"formula": "Sr2YAlS5", "space_group": "Cmc2_1", "property": "surface energy and band edges", "of": {"face": "(0 1 0)", "termination": "S, with S at 0.80 Å beneath it as cut"}, "method": {"name": "r²SCAN on a slab, with HSE06 for the band edges that are marked so", "program": "dft", "known_error": "In our tests on ten faces, ionisation energies were on average 0.4 eV off in HSE06 and 0.8 in r²SCAN, and up to 1.1 and 1.7 too low (MgO), and seven faces' affinities 0.3 and 0.4 eV off on average, and up to 0.9 and 1.2; the surface energy is untested."}, "notes": ["The band edges are the crystal's own, and leave out the face's states in the gap.", "The cut isn't flat, but goes round some atoms.", "The cut breaks 12.2 Sr–S (3.02 to 3.38 Å) bonds per nm², for the two new faces together.", "The slab is bare and stoichiometric. A learned potential (PET-OMat) chose its cut and starting positions, from which r²SCAN relaxed it, with its middle held. A reconstruction may have been missed.", "The remaining notes are on the crystal's structure and ground state.", "The gap in r²SCAN is typically 20 to 30% too narrow, by our tests."], "values": {"surface_energy_J_per_m2": 0.52, "ionisation_energy_eV": 6.94, "electron_affinity_eV": 4.38, "ionisation_energy_hse06_eV": 7.33, "electron_affinity_hse06_eV": 4.22, "gap_at_face_eV": 1.54, "filled_surface_states_above_valence_top_eV": 1.02, "tensile_surface_stress_averaged_over_directions_N_per_m": -0.4, "outer_atoms_move_out_from_slab_middle_A": {"S": -0.12}}, "structure": {"cell": {"a": 3.943, "b": 17.657, "c": 12.423}, "sites": [["Sr", "4a", 0, 0.1146, 0], ["Sr", "4a", 0, 0.1262, 0.3548], ["Y", "4a", 0, 0.2066, 0.6523], ["Al", "4a", 0, 0.4437, 0.253], ["S", "4a", 0, 0.0427, 0.6549], ["S", "4a", 0, 0.2935, 0.0056], ["S", "4a", 0, 0.3196, 0.3066], ["S", "4a", 0, 0.3547, 0.6745], ["S", "4a", 0, 0.4975, 0.9086]], "relaxed_in": "r²SCAN", "starting_structure": "a calculated one from the Alexandria database", "slab": {"atoms": 54, "thickness_A": 26.5, "surface_cell": {"a": 3.94, "b": 12.42, "gamma": 90.0}}}, "ground_state": {"method": "r²SCAN", "program": "dft", "energy_above_hull_meV_per_atom": 20, "magnetic_order": "none"}, "run_times": {"this_property": ["The learned potential PET-OMat, first guess at the structure, which DFT may not use (18 atoms): 8 s on 4 vCPUs (AMD EPYC).", "The learned potential PET-OMat, screening and relaxations of candidate slabs, 4 runs (at most 128 atoms): from 49 s (1 face) to 8.7 min (14 faces) on 16 vCPUs (AMD EPYC), summing to 13 min.", "r²SCAN relaxation in a fixed cell, 4 runs (cell with vacuum): from 26 s (54 atoms, 10 k-points, 6 steps) to 3.3 min (162 atoms, 2 k-points, 7 steps) on 16 vCPUs, summing to 5.2 min.", "r²SCAN single point, 16 runs: from 7 s (18 atoms, 52 k-points) to 2.6 min (162 atoms, 4 k-points, cell with vacuum) on 16 vCPUs, summing to 19 min.", "r²SCAN single point, 4 runs: from 27 s (18 atoms, 48 k-points) to 47 s (18 atoms, 36 k-points) on 4 vCPUs (Intel Xeon), summing to 2.5 min.", "r²SCAN single point with band energies, 2 runs (cell with vacuum): 2.1 min (54 atoms, 12 k-points, bands at 21 k-points) and 8.4 min (162 atoms, 4 k-points, bands at 12 k-points) on 16 vCPUs (Intel Xeon).", "r²SCAN single point with band energies, 2 runs (18 atoms, bands at 1 k-point): 26 s (20 k-points) and 30 s (24 k-points) on 4 vCPUs (Intel Xeon).", "HSE06 single point, 3 runs: from 21 s (18 atoms, 24 k-points) to 79 s (108 atoms, 1 k-point, cell with vacuum) on 16 vCPUs, summing to 2.3 min.", "Together these used 14 vCPU-hours.", "These runs were for 5 cuts of its faces together."]}}